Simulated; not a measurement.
{"formula": "Sc3Pd4In2", "space_group": "P-3m1", "property": "Bader charges", "method": {"name": "r²SCAN, with Bader's analysis of the density", "program": "our DFT code", "known_error": "In our tests on over 100 crystals, our DFT code's and VASP's mean charges of an element differed by 0.01 e in the median, and by about 0.3 e at most, in perchlorates, where our DFT code's match a calculation with all the electrons."}, "notes": ["Sites are numbered by element in the order of the structure's list, and are given only where an element's atoms differ by 0.05 e or more.", "A Bader charge is not an oxidation state: in a salt it's usually smaller, and in an alloy it also counts how the atoms share the space.", "Our own script averages the atoms' charges, and gives any maximum of the density on a bond between two like atoms of a non-metal or metalloid to those atoms.", "Electrons between the atoms, as in an electride, count as an atom's unless the density has a maximum there."], "structure": {"cell": {"a": 4.622, "c": 8.762}, "sites": [["Sc", "1a", 0, 0, 0], ["Sc", "2d", "1/3", "2/3", 0.4107], ["Pd", "2c", 0, 0, 0.3384], ["Pd", "2d", "1/3", "2/3", 0.0966], ["In", "2d", "1/3", "2/3", 0.7796]], "relaxed_in": "r²SCAN", "starting_structure": "a calculated one from the Alexandria database"}, "values": {"mean_charges_e": {"Sc": 1.54, "Pd": -1.15, "In": -0.01}, "charges_of_unlike_sites_e": {"Sc1": 1.65, "Sc2": 1.48, "Pd1": -1.29, "Pd2": -1.0}, "mean_basin_volumes_Å3": {"Sc": 11.3, "Pd": 22.0, "In": 20.0}}, "ground_state": {"method": "r²SCAN", "program": "our DFT code", "energy_above_hull_meV_per_atom": 61, "magnetic_order": "none"}, "run_times": {"this_property": ["Our DFT code, r²SCAN single point with Bader charges (9 atoms, 648 k-points): 13 s on 4 vCPUs (AMD EPYC)."]}}